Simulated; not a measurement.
{"formula": "Na2BeF4", "space_group": "P2_1/c", "property": "effective masses", "method": {"name": "r²SCAN without spin–orbit coupling or phonons, as the bare bands' conductivity masses, averaged over each edge's carriers at 300 K", "program": "The DFT code and BoltzTraP2 26.3.1", "known_error": "We have no test on bands as narrow as its holes', whose masses depend strongly on the functional, and whose real carriers often hop as small polarons, while in our tests the electrons' masses of 12 semiconductors were 8% off HSE06's."}, "notes": ["A carrier's mass is the harmonic mean over directions.", "The distance to the next band is the least at one k-point, among the states within 0.1 eV of the edge.", "A density-of-states mass gives the effective density of states at 300 K, and can lie under the conductivity mass where a band isn't parabolic.", "Values are capped at 50 mₑ. A heavier mass is only rough, and the interpolation's noise can make it far too light.", "The remaining notes are on the crystal's structure and ground state.", "The gap of a halide in r²SCAN is typically 25 to 35% too narrow, by our tests."], "values": {"electron_mass_mₑ": 0.63, "electron_density_of_states_mass_mₑ": 0.63, "effective_density_of_conduction_states_at_300_K_per_cm3": 1.2e+19, "conduction_bottom_at": "Γ", "distance_to_the_next_conduction_band_eV": 2.11, "hole_mass_mₑ": 45, "hole_masses_by_direction_mₑ": {"along b": 33, "at 11° from c": 38, "at 11° from the normal to the bc plane": "over 50"}, "hole_density_of_states_mass_mₑ": 27, "effective_density_of_valence_states_at_300_K_per_cm3": 3.5e+21, "valence_top_at": "Γ", "distance_to_the_next_valence_band_eV": 0.0}, "structure": {"cell": {"a": 5.533, "b": 7.926, "c": 8.773, "beta": 118.44}, "sites": [["Na", "4e", 0.0865, 0.1562, 0.3735], ["Na", "4e", 0.3531, 0.0137, 0.1338], ["Be", "4e", 0.2544, 0.6952, 0.9621], ["F", "4e", 0.0154, 0.6821, 0.433], ["F", "4e", 0.1743, 0.6067, 0.7896], ["F", "4e", 0.2876, 0.5644, 0.1015], ["F", "4e", 0.4818, 0.1957, 0.9777]], "relaxed_in": "r²SCAN", "starting_structure": "a measured one from the Crystallography Open Database"}, "ground_state": {"method": "r²SCAN", "program": "dft", "energy_above_hull_meV_per_atom": 0, "magnetic_order": "none"}, "notes_on_the_results": {"notes": ["Holes, whose edge lies at Γ: 32.8 mₑ along b, 37.7 at 11° from c and 99 at 11° from the normal to the bc plane, with a harmonic mean of 44.6. Their density-of-states mass, with all bands and valleys, is 26.6 mₑ. At the edge's own wavevector, the next band lies 0.03 eV lower. Among the states within 0.1 eV of the edge, that vertical distance falls to zero."]}, "run_times": {"this_property": ["r²SCAN single point with band energies, 5 runs (28 atoms, 36 k-points): from 9 s (bands at 55 k-points) to 23 s (bands at 320 k-points) on 16 vCPUs (AMD EPYC), summing to 85 s.", "BoltzTraP2, band interpolation and Boltzmann transport (28 atoms, 16 bands, 414 irreducible k-points): 8 s on 4 vCPUs (AMD EPYC).", "Together these used 23 vCPU-minutes."]}}